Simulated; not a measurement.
{"formula": "Ag3CoPd3O8", "space_group": "C2/m", "property": "electric field gradients and quadrupole couplings", "method": {"name": "r²SCAN+U (U = 2.3 eV on Co)", "program": "dft", "known_error": "In our tests on 74 crystals, none a known magnet or with a U, 83 quadrupole couplings lay typically 10% from the measured ones, but small ones can be far off, and in four salts with nearly degenerate d orbitals Fe's Mössbauer splittings were mostly 1.6 to 3 times too large."}, "notes": ["The gradients are for atoms at rest. Vzz is the tensor's principal value of largest size. A coupling is the size of eQVzz/h, for the isotope's tabulated quadrupole moment Q (Stone, IAEA, INDC(NDS)-0833, 2021). A site's number counts its element's sites in the structure's order.", "The gradients are those of the magnetic state, whose order, uneven filling of the orbitals or slight distortion can give a site a gradient or an asymmetry that the structure's symmetry forbids. Where it makes a site's atoms differ, the largest is given. An NQR line leaves out the hyperfine field of that order, which would split it.", "The remaining notes are on the crystal's structure and ground state.", "r²SCAN+U can choose the wrong magnetic order, or give one to a crystal that really has none."], "caution": "Some of these results are doubtful; see the notes after them.", "values": {"sites": {"Ag1": {"Vzz_1e21_V_per_m2": 8.93, "asymmetry": 0.39}, "Ag2": {"Vzz_1e21_V_per_m2": 9.99, "asymmetry": 0.85}, "Co": {"Vzz_1e21_V_per_m2": -0.51, "asymmetry": 0.18, "Vzz_axis": "towards a neighbouring O", "isotope": "59Co", "quadrupole_coupling_size_MHz": 5.23, "highest_NQR_line_MHz": 1.12}, "Pd1": {"Vzz_1e21_V_per_m2": null}, "Pd2": {"Vzz_1e21_V_per_m2": null}, "O1": {"Vzz_1e21_V_per_m2": -2.58, "asymmetry": 0.98, "isotope": "17O", "quadrupole_coupling_size_MHz": 1.6, "highest_NQR_line_MHz": 0.424}, "O2": {"Vzz_1e21_V_per_m2": -1.68, "asymmetry": 0.62, "isotope": "17O", "quadrupole_coupling_size_MHz": 1.04, "highest_NQR_line_MHz": 0.293}, "O3": {"Vzz_1e21_V_per_m2": -5.9, "asymmetry": 0.41, "isotope": "17O", "quadrupole_coupling_size_MHz": 3.65, "highest_NQR_line_MHz": 1.06}}}, "structure": {"cell": {"a": 10.578, "b": 6.053, "c": 6.413, "beta": 116.08}, "sites": [["Ag", "2a", 0, 0, 0], ["Ag", "4e", 0.25, 0.25, 0], ["Co", "2c", 0, 0, 0.5], ["Pd", "2d", 0, 0.5, 0.5], ["Pd", "4f", 0.25, 0.25, 0.5], ["O", "4i", 0.1976, 0, 0.7084], ["O", "4i", 0.2878, 0, 0.3236], ["O", "8j", 0.0356, 0.2299, 0.3274]], "relaxed_in": "r²SCAN+U (U = 2.3 eV on Co)", "starting_structure": "a calculated one from the Alexandria database"}, "ground_state": {"method": "r²SCAN+U", "program": "dft", "energy_above_hull_meV_per_atom": 123, "magnetic_order": "ferromagnetic"}, "notes_on_the_results": {"notes": ["In 10²¹ V/m², Vzz comes out as −2.4 (asymmetry 0.75) at Pd1 and −5.96 (asymmetry 0.59) at Pd2. That isn't given as a value, since it's what is left of large parts that cancel, on which our codes have disagreed.", "By Löwdin's projections, Co's d orbitals hold 7.27 electrons, and dxy + dx²−y² − (dxz + dyz)/2 − dz² is −0.01, with z along the axis of Vzz. These counts move charge from anions to cations, so they compare only between sites with like neighbours, and to about 0.03 electron. A positive imbalance makes Vzz more positive, but uneven p orbitals, which aren't counted, often outweigh it.", "At Ag1, Ag2, O1, O2 and O3, a coarser mesh of k-points may change the gradient by up to a quarter, or by 0.04 × 10²¹ V/m² where it is small.", "Where the asymmetry is near 1, Vzz's sign and axis say little.", "The remaining notes are on the crystal's structure and ground state.", "The crystal comes out as a metal with its U, which suits insulators: a U favours moments, and an order of charges or orbitals that would open a gap can be missed."]}, "run_times": {"this_property": ["r²SCAN+U single point with electric field gradients, 2 runs (15 atoms, spin-polarised): 55 s (448 k-points) and 3.2 min (1,080 k-points) on 16 vCPUs.", "r²SCAN+U single point (15 atoms, 448 k-points, spin-polarised): 1.7 min on 16 vCPUs (Intel Xeon).", "Together these used 94 vCPU-minutes."]}}